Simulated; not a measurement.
{"formula": "Ba2InSbS5", "space_group": "Cmc2_1", "property": "orbital make-up of the electronic states", "method": {"name": "r²SCAN+rVV10, with Löwdin's projections of the states", "program": "our DFT code", "known_error": "In our tests on 61 crystals, our DFT code and VASP agreed within 0.05 eV on a centre and 1 point on a share nine times in ten, but another choice of orbitals often changes a share by 10 to 60% of itself, and typically moves a centre by 0.1 eV, or by 0.3 for an early metal's d and 0.7 for a metal's p."}, "notes": ["Our DFT code projects the states on free atoms' orbitals, made orthogonal by Löwdin's method, and our own script averages over energy, so counts and shares are approximate.", "A shell's centre is the mean energy of the middle 80% of its filled states, over all its element's atoms, and its marks are the means around their 10% and 90% points. Its count includes its share of the bonds, so a formally empty shell has one too.", "Energies are from the valence-band top, and states are counted down to −17 eV. A shell may have gaps between its marks, so its centre is a mean and needn't be a level. Weight in a distant band can pull a mark far out, and the centre too.", "The shares of the highest filled and the lowest empty state are means over any states that are degenerate with them. Those within 0.3 eV can differ, since a flatter band nearby can outweigh that state.", "The rest of the states lies in shells that aren't named, such as most elements' outer s, or in no orbital, as between the atoms. Most metals' empty p shells aren't projected on, so their neighbours' counts and shares take in part of that weight.", "The empty d shell of Ba is projected on for the shares, and not for the counts.", "The d shell of Ba is wide enough to take in part of the neighbours' states, so its weight in the filled states can be too high.", "These states are calculated without spin–orbit coupling, which would split Ba 5p, In 5p and Sb 5p.", "The remaining notes are on the crystal's structure and ground state.", "The gap in r²SCAN+rVV10 is typically 20 to 30% too narrow, by our tests."], "structure": {"cell": {"a": 4.148, "b": 18.252, "c": 12.728}, "sites": [["Ba", "4a", 0, 0.1127, 0], ["Ba", "4a", 0, 0.131, 0.3808], ["In", "4a", 0, 0.4413, 0.2404], ["Sb", "4a", 0, 0.2189, 0.6664], ["S", "4a", 0, 0.0419, 0.6339], ["S", "4a", 0, 0.2833, 0.0289], ["S", "4a", 0, 0.3131, 0.3197], ["S", "4a", 0, 0.3528, 0.6877], ["S", "4a", 0, 0.4959, 0.909]], "relaxed_in": "r²SCAN+rVV10", "starting_structure": "a calculated one from the Alexandria database"}, "values": {"filled_shells": {"Ba 5p": {"electrons_per_atom": 6.0, "centre_eV": -12.44, "lower_mark_eV": -13.3, "upper_mark_eV": -11.5}, "In 5s": {"electrons_per_atom": 1.0, "centre_eV": -6.65, "lower_mark_eV": -13.0, "upper_mark_eV": -4.4}, "In 5p": {"electrons_per_atom": 1.6, "centre_eV": null, "lower_mark_eV": null, "upper_mark_eV": -2.1}, "Sb 5s": {"electrons_per_atom": 1.9, "centre_eV": -7.88, "lower_mark_eV": -13.2, "upper_mark_eV": -0.5}, "Sb 5p": {"electrons_per_atom": 2.3, "centre_eV": null, "lower_mark_eV": null, "upper_mark_eV": -2.4}, "S 3p": {"electrons_per_atom": 5.0, "centre_eV": -2.31, "lower_mark_eV": -4.7, "upper_mark_eV": -1.1}}, "shares_within_0.3_eV_of_the_valence_band_top_percent": {"S 3p": 70, "Sb 5s": 18, "Sb 5p": 4, "Ba 5d": 4, "In 5p": 1, "the rest": 3}, "shares_within_0.3_eV_of_the_conduction_band_bottom_percent": {"Sb 5p": 42, "S 3p": 20, "Ba 5d": 10, "In 5s": 8, "In 5p": 3, "the rest": 17}, "shares_of_the_highest_filled_state_percent": {"S 3p": 71, "Sb 5s": 19, "Sb 5p": 5, "Ba 5d": 2, "In 5p": 1, "the rest": 2}, "shares_of_the_lowest_empty_state_percent": {"In 5s": 42, "S 3p": 18, "In 5p": 11, "Ba 5d": 4, "Sb 5p": 2, "the rest": 23}}, "ground_state": {"method": "r²SCAN+rVV10", "program": "our DFT code", "energy_above_hull_meV_per_atom": 10, "magnetic_order": "none"}, "notes_on_the_results": {"notes": ["Part of In 5p lies far down, among the s bands, which pull its lower mark down to −13.1 eV, and can pull its centre too, which comes out at −6.26 eV, so neither is given as a value.", "Part of Sb 5p lies far down, among the s bands, which pull its lower mark down to −12.3 eV, and can pull its centre too, which comes out at −4.63 eV, so neither is given as a value.", "The highest energy at which Ba 5p holds most of the states is −12.14 eV, with no empty range between that and the next filled states."]}, "run_times": {"this_property": ["Our DFT code, r²SCAN+rVV10 single point with density of states, 2 runs (18 atoms, 108 k-points, 980-point k-mesh for the density of states): 1.9 to 2.1 min each on 16 vCPUs (AMD EPYC).", "Of these, the runs added for the analysis of the shells (methods run: r²SCAN+rVV10) used 33 vCPU-minutes.", "Of these, the runs added for the analysis of the band edges (methods run: r²SCAN+rVV10) used 31 vCPU-minutes.", "A calculation may also rest on runs that weren't added for it."]}}